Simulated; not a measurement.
{"formula": "K2SrZn2H8", "space_group": "R-3m", "property": "effective masses", "method": {"name": "r²SCAN without spin–orbit coupling or phonons, as the bare bands' conductivity masses, averaged over each edge's carriers at 300 K", "program": "The DFT code and BoltzTraP2 26.3.1", "known_error": "In our tests against HSE06 with spin–orbit coupling, r²SCAN's mean masses were 8% off for the electrons of 12 semiconductors and 13% off for the holes of nine, which were mostly too light."}, "notes": ["A carrier's mass is the harmonic mean over directions.", "The distance to the next band is the least at one k-point, among the states within 0.1 eV of the edge.", "Coordinates of k are in the reciprocal axes of the conventional cell.", "The remaining notes are on the crystal's structure and ground state.", "The gap in r²SCAN is typically 20 to 30% too narrow, by our tests."], "structure": {"cell": {"a": 5.408, "c": 21.438}, "sites": [["K", "6c", 0, 0, 0.2032], ["Sr", "3a", 0, 0, 0], ["Zn", "6c", 0, 0, 0.4019], ["H", "6c", 0, 0, 0.3258], ["H", "18h", 0.1654, 0.8346, 0.573]], "relaxed_in": "r²SCAN", "starting_structure": "a calculated one, made by putting other elements into a structure from the Materials Project or the Crystallography Open Database and relaxing it with the learned potential PET-OMat"}, "values": {"electron_mass_mₑ": 0.83, "electron_masses_by_direction_mₑ": {"in the ab plane": 0.63, "along c": 2.2}, "electron_density_of_states_mass_mₑ": 1.5, "effective_density_of_conduction_states_at_300_K_per_cm3": 4.5e+19, "conduction_bottom_at": "zone-boundary point k = (0, 0, 1.5)", "distance_to_the_next_conduction_band_eV": 0.0, "hole_mass_mₑ": 2.0, "hole_masses_by_direction_mₑ": {"in the ab plane": 1.6, "along c": 3.6}, "hole_density_of_states_mass_mₑ": 9.6, "effective_density_of_valence_states_at_300_K_per_cm3": 7.4e+20, "valence_top_at": "near k = (0.19, 0.19, 0)", "distance_to_the_next_valence_band_eV": 0.19}, "ground_state": {"method": "r²SCAN", "program": "dft", "energy_above_hull_meV_per_atom": 10, "magnetic_order": "none"}, "notes_on_the_results": {"notes": ["Two bands meet at the conduction bottom, to within 5 meV."]}, "run_times": {"this_property": ["r²SCAN single point with band energies, 3 runs (13 atoms, 108 k-points): from 6 s (bands at 1 k-point) to 11 s (bands at 37 k-points) on 4 vCPUs (AMD EPYC), summing to 27 s.", "r²SCAN single point with band energies, 4 runs (13 atoms, 108 k-points): from 6 s (bands at 257 k-points) to 11 s (bands at 320 k-points) on 16 vCPUs (AMD EPYC), summing to 33 s.", "BoltzTraP2, band interpolation and Boltzmann transport (13 atoms, 6 bands, 558 irreducible k-points): 19 s on 4 vCPUs (Intel Xeon).", "Together these used 12 vCPU-minutes."]}}